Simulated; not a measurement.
{"formula": "BaPbSi2O6", "space_group": "Cmcm", "property": "dielectric response", "method": {"name": "r²SCAN perturbation theory, at 0 K", "program": "dft", "known_error": "In our tests of r²SCAN on salts of Pb or Bi, without spin–orbit coupling, the static permittivity was typically 17% from the measured one and up to 68% (12 crystals), and no electronic permittivity under 10 was compared with a measurement."}, "notes": ["The indices and the reflectance, at normal incidence, hold well below the gap and above the vibrations, and the polarisability is by Clausius and Mossotti's relation. A single permittivity is a mean over directions, and the single index and the reflectance follow from the mean electronic permittivity. The principal indices are listed lowest first, and the birefringence is their spread.", "Tensors have x along a and y in the plane of a and b, and a Born tensor is that of the atom at its site's listed position, with a row for each direction of the field. An element's sites are numbered in the structure's order.", "The listed frequencies are harmonic, at Γ and transverse, with each degenerate set given once. Stability away from Γ wasn't calculated.", "The remaining notes are on the crystal's structure and ground state.", "The gap in r²SCAN is typically 20 to 30% too narrow, by our tests.", "With spin–orbit coupling a gap in r²SCAN is usually too narrow, so it needn't be nearer the real one than the gap without."], "structure": {"cell": {"a": 5.527, "b": 15.481, "c": 7.326}, "sites": [["Ba", "4c", 0, 0.281, 0.25], ["Pb", "4c", 0, 0.5743, 0.25], ["Si", "8f", 0, 0.1043, 0.5298], ["O", "4a", 0, 0, 0], ["O", "4c", 0, 0.876, 0.25], ["O", "16h", 0.2422, 0.1476, 0.0504]], "relaxed_in": "r²SCAN", "starting_structure": "a measured one from the Crystallography Open Database"}, "values": {"static_permittivity": 9.59, "electronic_permittivity": 3.19, "ionic_permittivity": 6.39, "refractive_index": 1.79, "principal_refractive_indices": [1.739, 1.808, 1.813], "birefringence": 0.074, "reflectance_below_the_gap": 0.08, "electronic_polarisability_Å3_per_formula_unit": 15.8, "static_permittivity_tensor": [[11.5, 0, 0], [0, 6.75, 0], [0, 0, 10.5]], "electronic_permittivity_tensor": [[3.29, 0, 0], [0, 3.02, 0], [0, 0, 3.27]], "born_charges_e": [{"site": "Ba", "mean": 2.75, "tensor": [[2.45, 0, 0], [0, 2.98, 0], [0, 0, 2.84]]}, {"site": "Pb", "mean": 2.72, "tensor": [[3.41, 0, 0], [0, 1.71, 0], [0, 0, 3.04]]}, {"site": "Si", "mean": 3.29, "tensor": [[3.5, 0, 0], [0, 2.91, -0.11], [0, -0.4, 3.45]]}, {"site": "O1", "mean": -1.89, "tensor": [[-1.42, 0, 0], [0, -3.0, 0.01], [0, 0.13, -1.24]]}, {"site": "O2", "mean": -2.07, "tensor": [[-1.51, 0, 0], [0, -1.13, 0], [0, 0, -3.55]]}, {"site": "O3", "mean": -2.02, "tensor": [[-2.48, 0.18, -0.49], [0.07, -1.6, 0.13], [-0.56, 0.15, -2.0]]}], "infrared_active_frequencies_cm-1": [51, 76, 77, 87, 104, 124, 165, 170, 185, 185, 269, 372, 385, 414, 433, 461, 477, 497, 646, 882, 949, 958, 1033, 1106, 1116], "permittivity_that_each_adds": [0.01, 0.0, 0.01, 0.86, 0.6, 0.35, 1.14, 0.13, 0.48, 1.35, 0.04, 0.09, 0.0, 0.03, 0.34, 0.11, 0.08, 0.27, 0.02, 0.1, 0.02, 0.23, 0.07, 0.02, 0.07], "other_optical_frequencies_cm-1": [53, 66, 79, 92, 96, 100, 110, 115, 145, 152, 199, 202, 313, 333, 336, 342, 356, 356, 384, 418, 424, 429, 464, 579, 636, 748, 922, 945, 949, 963, 969, 1079], "highest_polar_longitudinal_frequency_cm-1": 1160}, "ground_state": {"method": "r²SCAN", "program": "dft", "energy_above_hull_meV_per_atom": 0, "magnetic_order": "none"}, "notes_on_the_results": {"notes": ["Of the 6.39 that the ions add to the mean permittivity, 1.35 comes from the vibration at 185 cm⁻¹ (kinetic energy 77% O and 15% Pb), 1.14 from that at 165 cm⁻¹ (47% O, 32% Si and 21% Pb) and 0.86 from that at 87 cm⁻¹ (56% O, 33% Ba and 11% Si). The polar vibrations' mean frequency, weighted by what each adds and taken over inverse squares, is 147 cm⁻¹.", "The lowest optical vibration's kinetic energy is 85% O, and the highest one's 82% O and 18% Si.", "The structure's symmetry forbids piezoelectricity."]}, "run_times": {"this_property": ["r²SCAN DFPT Γ-point phonons, permittivity and Born charges with their ground state (20 atoms, 36 k-points, further k-points of its own for the field's response): 38 s on 16 vCPUs (AMD EPYC)."]}}